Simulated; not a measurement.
{"formula": "NiMn2O6", "space_group": "C2/m", "property": "Bader charges", "method": {"name": "r²SCAN+U+rVV10 (U = 2.4 eV on Ni and 1.7 eV on Mn), with Bader's analysis of the density", "program": "our DFT code", "known_error": "In our tests on over 100 crystals, our DFT code's and VASP's mean charges of an element differed by 0.01 e in the median, and by about 0.3 e at most, in perchlorates, where our DFT code's match a calculation with all the electrons."}, "notes": ["A Bader charge is not an oxidation state: in a salt it's usually smaller, and in an alloy it also counts how the atoms share the space.", "Our own script averages the atoms' charges, and gives any maximum of the density on a bond between two like atoms of a non-metal or metalloid to those atoms.", "The remaining notes are on the crystal's structure and ground state.", "In our tests on oxides, the gap in r²SCAN with a U missed measured ones by 0.5 eV on average, and was about as often too wide as too narrow.", "r²SCAN+U+rVV10 can choose the wrong magnetic order, or give one to a crystal that really has none."], "structure": {"cell": {"a": 4.906, "b": 8.498, "c": 8.946, "beta": 100.5}, "sites": [["Ni", "2a", 0, 0, 0], ["Ni", "2d", 0, 0.5, 0.5], ["Mn", "4g", 0, 0.3334, 0], ["Mn", "4h", 0, 0.1666, 0.5], ["O", "4i", 0.1355, 0, 0.3925], ["O", "4i", 0.2925, 0, 0.8923], ["O", "8j", 0.1285, 0.3357, 0.3922], ["O", "8j", 0.1999, 0.1644, 0.1077]], "relaxed_in": "r²SCAN+U+rVV10 (U = 2.4 eV on Ni and 1.7 eV on Mn)", "starting_structure": "a calculated one from the Alexandria database"}, "values": {"mean_charges_e": {"Ni": 1.54, "Mn": 1.99, "O": -0.92}, "mean_basin_volumes_Å3": {"Ni": 6.8, "Mn": 6.8, "O": 11.9}}, "ground_state": {"method": "r²SCAN+U+rVV10", "program": "our DFT code", "energy_above_hull_meV_per_atom": 146, "magnetic_order": "ferromagnetic", "kind_of_order_is_decided_in_this_method": false}, "notes_on_the_results": {"notes": ["The remaining notes are on the crystal's structure and ground state.", "The crystal's relaxation began in space group Cmce with 18 atoms in the primitive cell, and didn't keep that symmetry.", "Another structure of this formula, one built by analogy with a form of NiV₂O₆, in space group P-1, lies 25 meV per atom below the crystal."]}, "run_times": {"this_property": ["Our DFT code, r²SCAN+U+rVV10 single point with Bader charges (36 atoms, 128 k-points, spin-polarised): 3.3 min on 16 vCPUs (AMD EPYC)."]}}